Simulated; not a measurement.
{"property": "energy of a planar fault", "host": "BeTe", "host_structure": "zinc-blende", "fault": "intrinsic stacking fault on (1 1 1)", "series": ["The intrinsic stacking fault on (1 1 1) in zinc-blende crystals", "Planar faults in zinc-blende BeTe"], "definition": "The energy is the excess over the perfect crystal, for each unit of the fault's area.", "method": "r²SCAN, with plane waves and PAW, in a periodic cell of 28 atoms with no vacuum, and one fault in its 46 Å. The stacking defines the structure, so none was searched for. The atoms and the cell relaxed along the normal, keeping the threefold symmetry. The plane waves faded out smoothly about a cutoff of 300 eV, with Gaussian smearing of 0.01 eV, and energies are taken to zero width. It was relaxed on 7×7×1 k-points, and its energy is on 12×12×1. The DFT code's search for lower electronic states ran on each final structure, and included magnetic ones. HSE06, PBEsol and LDA repeated it as single points on r²SCAN's structures, at 300, 300 and 300 eV. The structures were scaled by 0.991 for PBEsol and 0.982 for LDA, which brings the pure host to that functional's own volume. HSE06 took the coarser mesh, and its energies add r²SCAN's change from that to the finer one. TASK gave band edges alone. There is no spin–orbit coupling, and no vibration or temperature. Neighbours are listed out to 2.99 Å, or to 1.22 times the nearest one's distance if that is more.", "known_errors": "Against measured intrinsic, I2 and single Shockley faults in 20 semiconductors, the median error was 10% (6 mJ/m²) in r²SCAN, 11% in HSE06, 18% in PBEsol and 29% in LDA. r²SCAN missed by a factor of 1.7 to 4.6 in ZnO, where it was low, and in GaN, InN, BeO, ZnS and ZnSe, where it was high. Other stackings' energies weren't checked. Cells half as long again moved 14 faults' energies by 1.2 mJ/m² (0.5%) on average, and at most by 9 (2.5%).", "fault_energy_mJ_per_m2": {"r2SCAN": 27.6, "HSE06": 27.4, "PBEsol": 16.1, "LDA": 16.8}, "agreement": "The methods agree on the sign. They span 11.5, or 52% of their mean size.", "band_edges": {"about": "These are one-electron levels of the repeated cell, with no exciton. Each shift is from the perfect crystal's edge, aligned by the atoms' potentials midway between faults, and a narrowing over the gap means that the bands overlap. r²SCAN looked for the edges at the crystal's valleys and along lines of the plane's zone, and the other functionals took its best k-points, which are in the cell's first two reciprocal vectors. A share is a level's within 4 Å of a fault's middle, where 21% of the atoms lie. A level that the fault binds weakly or repels depends on the faults' spacing, and on the field that their steps of potential leave between them. A shift away from the gap comes from the repetition, and a lone fault has none. Against 12 measured falls of an exciton's energy at stacking faults, HSE06's narrowing had a median error of 23% (0.03 eV). It was within 15% for six of seven faults in 4H-SiC and 78% too large for the (4,1) fault, and 31 to 52% too small in GaN, ZnO and GaAs. Other boundaries' levels weren't checked. Cells half as long again moved five narrowings by 0.02 eV (14%) on average, and more than doubled 3C-SiC's, which is polar.", "HSE06": {"perfect_gap_eV": 2.69, "narrowing_eV": -0.014, "last_filled_level": {"shift_eV": 0.021, "share_near_a_fault": 0.42, "k_in_the_plane": [0.0, 0.0]}, "first_empty_level": {"shift_eV": 0.035, "share_near_a_fault": 0.05, "k_in_the_plane": [0.5, 0.5]}}, "r2SCAN": {"perfect_gap_eV": 2.376, "narrowing_eV": -0.015, "last_filled_level": {"shift_eV": 0.019, "share_near_a_fault": 0.4, "k_in_the_plane": [0.0, 0.0]}, "first_empty_level": {"shift_eV": 0.034, "share_near_a_fault": 0.05, "k_in_the_plane": [0.5, 0.5]}}, "TASK": {"perfect_gap_eV": 3.165, "narrowing_eV": -0.018, "last_filled_level": {"shift_eV": 0.017, "share_near_a_fault": 0.39, "k_in_the_plane": [0.0, 0.0]}, "first_empty_level": {"shift_eV": 0.035, "share_near_a_fault": 0.05, "k_in_the_plane": [0.5, 0.5]}}, "agreement_on_the_narrowing": "The methods agree on the sign. They span 0.004, or 26% of their mean size."}, "rise_in_an_electron's_potential_energy_across_the_fault_towards_the_cation_face_eV": {"r2SCAN": -0.043, "HSE06": -0.042, "PBEsol": -0.046, "LDA": -0.052}, "at_the_fault_r2SCAN": {"energy_for_each_cell_of_the_plane_meV": 23.9, "area_of_that_cell_ang2": 13.86, "on_the_coarser_mesh_mJ_per_m2": 27.8, "expansion_along_the_normal_ang": 0.042, "before_relaxing_mJ_per_m2": 29.6, "layers_by_cubic_or_hexagonal_stacking": "cccccchhcccccc", "nearest_inequivalent_atoms": [{"element": "Te", "height_ang": -3.7, "stacking": "cubic", "neighbours_ang": "4 Be at 2.451", "bader_charge_e": -1.56}, {"element": "Be", "height_ang": -2.88, "stacking": "hexagonal", "neighbours_ang": "3 Te at 2.452, 1 Te at 2.464", "bader_charge_e": 1.56}, {"element": "Te", "height_ang": -0.41, "stacking": "hexagonal", "neighbours_ang": "3 Be at 2.454, 1 Be at 2.464", "bader_charge_e": -1.56}, {"element": "Be", "height_ang": 0.41, "stacking": "hexagonal", "neighbours_ang": "3 Te at 2.454, 1 Te at 2.462", "bader_charge_e": 1.56}, {"element": "Te", "height_ang": 2.88, "stacking": "hexagonal", "neighbours_ang": "3 Be at 2.452, 1 Be at 2.462", "bader_charge_e": -1.56}, {"element": "Be", "height_ang": 3.7, "stacking": "cubic", "neighbours_ang": "1 Te at 2.447, 3 Te at 2.452", "bader_charge_e": 1.56}]}, "perfect_crystal_r2SCAN": {"space_group": "F-43m (216)", "unstrained_cell_to_which_the_indices_refer": {"a_ang": 5.658, "b_ang": 5.658, "c_ang": 5.658, "alpha": 90.0, "beta": 90.0, "gamma": 90.0}, "bulk_modulus_at_fixed_shape_and_sites_GPa": 59, "unstrained_gap_eV": 2.38, "atoms": [{"element": "Te", "neighbours_ang": "4 Be at 2.450", "bader_charge_e": -1.56}, {"element": "Be", "neighbours_ang": "4 Te at 2.450", "bader_charge_e": 1.56}]}, "structure_r2SCAN": {"space_group": "P3m1 (156)", "cell_ang": [[4.001, 0.0, 0.0], [2.0, 3.465, 0.0], [0.0, 0.0, 45.776]], "atoms_ang": ["Be 0.000 0.000 -0.021", "Te 0.000 0.000 2.429", "Be 4.001 2.310 3.246", "Te 4.001 2.310 5.695", "Be 2.000 1.155 6.512", "Te 2.000 1.155 8.962", "Be 0.000 0.000 9.779", "Te 0.000 0.000 12.229", "Be 4.001 2.310 13.045", "Te 4.001 2.310 15.495", "Be 2.000 1.155 16.312", "Te 2.000 1.155 18.761", "Be 0.000 0.000 19.583", "Te 0.000 0.000 22.047", "Be 2.000 1.155 22.874", "Te 2.000 1.155 25.336", "Be 0.000 0.000 26.159", "Te 0.000 0.000 28.606", "Be 4.001 2.310 29.422", "Te 4.001 2.310 31.872", "Be 2.000 1.155 32.689", "Te 2.000 1.155 35.139", "Be 0.000 0.000 35.955", "Te 0.000 0.000 38.405", "Be 4.001 2.310 39.222", "Te 4.001 2.310 41.672", "Be 2.000 1.155 42.489", "Te 2.000 1.155 44.939"]}, "run_times": ["r²SCAN relaxation of the perfect crystal, in the DFT code (2 atoms): 7 s on 8 vCPUs (AMD EPYC).", "r²SCAN relaxation of a fault, with single points of it and of the perfect crystal, in the DFT code (28 atoms): 193 s on 16 vCPUs (Intel Xeon 6975P-C).", "HSE06 single points on r²SCAN's structures, in the DFT code (28 atoms): 784 s on 16 vCPUs (Intel Xeon Platinum 8259CL).", "PBEsol search for the perfect crystal's volume, in the DFT code (2 atoms): 5 s on 8 vCPUs (AMD EPYC).", "PBEsol single points on r²SCAN's structures, in the DFT code (28 atoms): 96 s on 16 vCPUs (Intel Xeon).", "LDA search for the perfect crystal's volume, in the DFT code (2 atoms): 4 s on 8 vCPUs (AMD EPYC).", "LDA single points on r²SCAN's structures, in the DFT code (28 atoms): 54 s on 16 vCPUs (AMD EPYC).", "TASK single points on r²SCAN's structures, in the DFT code (28 atoms): 228 s on 16 vCPUs (AMD EPYC 9755)."]}